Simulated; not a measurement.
{"fragment": "CH3CHCHCH2", "formula": "C4H7", "face": "Ru(10-11)", "about": "Part of a network of reactions for the thermal atomic layer deposition of Ru on itself. The slab was cut from the crystal at rev-vdW-DF2's lattice (a = 2.711, c = 4.276 Å), and is 6.5 Å thick, with its lowest 50% of atoms held. In rev-vdW-DF2 its surface energy is 10% above that of the lowest face that was tried, (0001). In rev-vdW-DF2's tests of this slab with Cl, CO and an adatom, a finer k-mesh than the energies' moved an energy of adsorption by up to 0.02 eV (1.0%), a wider cell (where the site was the same) by 0.008 eV (0.4%), and more held layers by 0.09 eV (4.8%), where the percentages are of those energies' mean size.", "method": "Plane-wave PAW DFT. rev-vdW-DF2 made the structures and vibrations, from starts that learned potentials proposed, and r²SCAN+rVV10, optB88-vdW and RPBE are single points on those structures. optB88-vdW is close kin to rev-vdW-DF2, so their agreement shows little, and RPBE has no dispersion, so it binds large fragments too weakly. A star marks what is adsorbed. Each fragment is alone in its cell on a clean face, where a film that grows is crowded and rough. Energies are electronic, with no zero-point energy unless they say so. The slab is Ru56, with its lowest 28 atoms held, in a cell of 0.93 nm² by 22.5 Å, with a dipole correction. Its k-mesh is 2×2 shifted for structures and 3×3 for energies, which are extrapolated from a Gaussian smearing of 0.2 eV. Each energy had a search for lower electronic states. rev-vdW-DF2's also tested for a magnet, and the other methods have spin only where it found one. Free molecules and solids were relaxed in rev-vdW-DF2 too, in cells and meshes of their own, and each method has one cutoff for them and the slab. Atoms count as bonded within 1.22 times the sum of their covalent radii plus 0.1 Å, and hollows of different stacking aren't told apart. Wavenumbers are with the slab held still, so by the reduced mass the stretch of a bond to one of its atoms is too low, by up to about half where that atom is much the lighter.", "search": "The learned potential PET-MAD relaxed 112 starts, which were made by docking it at random sites. It then tried 64 changes to the lowest. Another learned potential relaxed 144 more starts. DFT relaxed 5 of the proposed structures.", "known_errors": ["Against 9 binding energies of H, O and small molecules on Ru, Rh and Ir, derived from measurements, the mean absolute error was 0.33 eV (29% of the mean size) in rev-vdW-DF2, 0.49 (43%) in r²SCAN+rVV10, 0.33 (29%) in optB88-vdW and 0.29 (25%) in RPBE. In rev-vdW-DF2, all of them were too strong. RPBE's error is mostly that of NH₃ and two alkanes, which it binds too weakly or not at all. In rev-vdW-DF2, 7 differences between them of over 0.2 eV (0.61 on average) were 25% off, and 100% had the right sign. So rev-vdW-DF2 missed our pass mark (0.2 eV and 25%, with differences under 50% off and 85% right in sign). Trends between faces are barely tested. No measured case had a halogen, a precursor or a large ligand, or was on Mo or a compound.", "A random 75 early fragments were searched again, about three times as hard and from another seed. In rev-vdW-DF2 that found a state over 0.1 eV lower (3% of a mean formation energy) in 6 of them, by at most 0.8 eV. The larger ones among them had had about 50 to 65 starts on PET-MAD, where later ones have 112."], "first_starts_that_became_something_else_on_PET-MAD": {"CH3CHCHCH* + H*": 4, "CH3CH(CH)CH2*": 1, "CH3CCHCH2* + H*": 1, "CH3CHCCH2* + H*": 1}, "formation_energy_eV": {"reaction": "4 CH4(g) → CH3CHCHCH2* + 4.5 H2(g)", "rev-vdW-DF2": 1.81, "r²SCAN+rVV10": 1.93, "optB88-vdW": 1.92, "RPBE": 3.52, "range": "1.71 eV, 75% of their mean size (0.12 eV without RPBE)", "signs": "agree"}, "in_rev-vdW-DF2": {"bonded": "C to 2 Ru (×3); H to 1 Ru (×2)", "bonds_to_the_slab_Å": {"C1–Ru(s)": [2.13, 2.35], "H2–Ru(s)": [1.94], "C4–Ru(s)": [2.41, 2.47], "C6–Ru(s)": [2.14, 2.38], "H7–Ru(s)": [1.9]}, "own_bonds_Å": {"C1–H2": 1.16, "C1–C4": 1.46, "C4–C6": 1.46, "C6–H7": 1.17, "C6–C8": 1.52}, "bader_charge_e": -0.42, "bader_charges_e": {"C1": -0.25, "C4": -0.12, "C6": -0.2, "C8": 0.03}, "work_function_eV": {"clean": 5.2, "with_it": 4.33}, "d_band_centre_of_the_bonded_atoms_when_clean_eV": -1.38, "largest_move_of_a_slab_atom_Å": 0.12, "wavenumbers_cm-1": "91 110 184 200 214 278 331 422 482 494 645 821 852 926 982 1013 1065 1076 1083 1163 1314 1344 1360 1369 1414 1423 2227 2354 2894 2946 2992 3018 3041", "poses_and_their_eV_above_it_on_the_structures_mesh": [["C to 2 Ru (×3); H to 1 Ru (×2)", 0.0], ["C to 2 Ru (×3); H to 1 Ru (×2)", 0.09], ["C to 2 Ru (×2); C to 1 Ru", 0.14], ["C to 2 Ru; H to 1 Ru; C to 1 Ru (×2)", 0.22]], "structure_Å": "C1 0.00 0.00 1.71; H2 1.15 0.07 1.69; H3 -0.25 -0.84 2.37; C4 -0.65 1.28 1.99; H5 -1.47 1.27 2.72; C6 0.00 2.56 1.76; H7 1.16 2.41 1.64; C8 -0.23 3.67 2.76; H9 0.33 3.48 3.70; H10 0.12 4.64 2.36; H11 -1.30 3.76 3.01; Ru(s) 1.31 -0.13 -0.23; Ru(s) -1.38 -0.13 0.10; Ru(s) -1.37 2.61 0.12; Ru(s) 1.31 2.62 -0.24"}, "run_times": ["a search for a fragment's poses with the learned potential PET-MAD (67 atoms): 632 s on 16 vCPUs (Intel Xeon).", "relaxations with a learned potential, and not DFT (67 atoms): 17 s on one shared H100.", "rev-vdW-DF2 relaxation of a slab, 6 runs (56 to 67 atoms): 27 to 257 s each on 16 vCPUs (AMD EPYC, Intel Xeon).", "rev-vdW-DF2 single point on a slab, with a search for lower electronic states, 3 runs (56 to 67 atoms): 19 to 218 s each on 16 vCPUs (AMD EPYC).", "r²SCAN+rVV10 single point on a slab, with a search for lower electronic states, 2 runs (56 to 67 atoms): 134 to 196 s each on 16 vCPUs (AMD EPYC, Intel Xeon).", "optB88-vdW single point on a slab, with a search for lower electronic states, 2 runs (56 to 67 atoms): 45 to 48 s each on 16 vCPUs (AMD EPYC).", "RPBE single point on a slab, with a search for lower electronic states, 2 runs (56 to 67 atoms): 43 to 65 s each on 16 vCPUs (Intel Xeon).", "rev-vdW-DF2 force constants of an adsorbate by finite differences in the DFT code, 2 runs (67 atoms): 334 to 730 s each on 16 vCPUs (AMD EPYC, Intel Xeon)."]}